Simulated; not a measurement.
{"material": "amorphous Hf₀.₈Al₀.₂O₁.₁₆N₀.₅ on 4H-SiC", "family": "amorphous insulators on GaN and silicon carbide", "design": {"channel": "4H-SiC", "host": "Hf", "guest": "Al", "share": 0.2, "nitrogen": 0.3}, "what": "one periodic stack of amorphous Hf₀.₈Al₀.₂O₁.₁₆N₀.₅ and 4H-SiC(0001), with two interfaces", "formula": "Al8Hf30C120H24N22O51Si120", "method": "Quenched from the melt with the learned potential PET-MAD, and partly relaxed in r²SCAN with the channel's inner planes held. The barriers use this stack's line-up, HSE06 edges for the channel, and dielectric-dependent PBE0 edges for the vibrating glass. The channel is two mirrored halves, whose backs are capped with hydrogen and face each other across a gap.", "check_against_measurements": {"summary": "Barriers for holes were compared with 18 photoemission values from three groups, mostly of simple oxides on GaN. A change of insulator within one group's values was 0.63 eV off, against 1.03 eV for predicting no change, but among the metal oxides alone it was hardly better than predicting no change. Barriers for electrons failed the same check (1.6 eV off, no better than no change), and oxynitrides, the interface's own dipole and the other properties are unchecked.", "properties": {"barrier for holes": {"bar": "missed, with an error in a change of 0.63 eV, where 0.5 was allowed and predicting no change gives 1.03", "least_change_taken_as_resolved": "0.65 eV"}}, "failed": {"barrier for electrons": "an error in a change of 1.63 eV, against a bar of 0.50 and 1.60 for predicting no change"}}, "known_limit": "Against 12 measured cases on GaN and SiC, ten of this method's conduction edges were within about 0.8 eV, as often high as low. MgO's was about 3 eV too low, and that of an oxide of Al and Ti 1.5 eV too high. So a change in the barrier for electrons between insulators was no better than predicting none.", "caveats": ["By our own rule, a cell is partly crystallised if its cations' strongest Bragg peak is over half a perfect crystal's. Glassy ones have 0.15 to 0.4 of it, and some lie between.", "The hybrid's gaps of these glasses can miss those of real films by about 2 eV either way. Silica's is 9.9 eV against a measured 8.9 (Afanas'ev and Stesmans, 2000), and MgO's barriers on GaN are 2.3 eV for holes and 0.1 for electrons, against a measured 1.2 and 2.8 (Supardan and colleagues, 2019)."], "against_photoemission": "This very pair wasn't compared. In the check's HfO₂ on 4H-SiC, the insulator's conduction edge over the channel's valence edge is 0.23 eV above one group's measured value, and the barrier for holes is 0.57 eV above one group's measured value. Nitrogen moves the valence edge, and this design may miss by another amount.", "quench_ps": 13.8, "partly_crystallised": false, "strongest_bragg_peak_of_the_cations": 0.428, "barriers_ev": {"electrons": 0.21, "holes": 0.978}, "r2scan_gap_at_one_k_point_ev": 2.713, "largest_force_left_ev_angstrom": 0.121, "structure_from_learned_potential": {"lattice_angstrom": [[9.228, 5.328, 0.0], [-9.228, 5.328, 0.0], [0.0, 0.0, 43.382]], "sites_fractional": [["Si", 0.0027, 0.5021, 0.6337], ["Si", 0.1668, 0.8403, 0.63], ["Si", 0.9986, 0.0075, 0.6308], ["Si", 0.1724, 0.3407, 0.6329], ["Si", 0.3346, 0.6715, 0.6325], ["Si", 0.3351, 0.1751, 0.6323], ["Si", 0.5043, 0.5079, 0.6314], ["Si", 0.669, 0.8427, 0.6311], ["Si", 0.4993, 0.0075, 0.6314], ["Si", 0.6704, 0.3414, 0.6317], ["Si", 0.8366, 0.6739, 0.6306], ["Si", 0.836, 0.1757, 0.6315], ["C", 0.1665, 0.6702, 0.6182], ["C", 0.3342, 0.007, 0.6168], ["C", 0.1687, 0.1733, 0.6173], ["C", 0.337, 0.5063, 0.6174], ["C", 0.5003, 0.8395, 0.6178], ["C", 0.5037, 0.3403, 0.6175], ["C", 0.6689, 0.6745, 0.6173], ["C", 0.8325, 0.0077, 0.6165], ["C", 0.668, 0.1732, 0.6178], ["C", 0.8378, 0.505, 0.6178], ["C", 0.001, 0.84, 0.6165], ["C", 0.0043, 0.3387, 0.6179], ["Si", 0.1662, 0.6666, 0.5741], ["Si", 0.3334, 0.0013, 0.5734], ["Si", 0.1672, 0.1681, 0.5739], ["Si", 0.3338, 0.5008, 0.5738], ["Si", 0.4998, 0.8342, 0.5738], ["Si", 0.5005, 0.3344, 0.5738], ["Si", 0.6667, 0.6679, 0.5736], ["Si", 0.8331, 0.0014, 0.5733], ["Si", 0.6668, 0.1677, 0.5737], ["Si", 0.8344, 0.5005, 0.5739], ["Si", 0.0002, 0.8344, 0.5733], ["Si", 0.001, 0.3341, 0.574], ["C", 0.1667, 0.5, 0.5593], ["C", 0.3333, 0.8333, 0.5593], ["C", 0.1667, 1.0, 0.5593], ["C", 0.3333, 0.3333, 0.5593], ["C", 0.5, 0.6667, 0.5593], ["C", 0.5, 0.1667, 0.5593], ["C", 0.6667, 0.5, 0.5593], ["C", 0.8333, 0.8333, 0.5593], ["C", 0.6667, 1.0, 0.5593], ["C", 0.8333, 0.3333, 0.5593], ["C", 0.0, 0.6667, 0.5593], ["C", 0.0, 0.1667, 0.5593], ["Si", 0.1667, 0.5, 0.5156], ["Si", 0.3333, 0.8333, 0.5156], ["Si", 0.1667, 1.0, 0.5156], ["Si", 0.3333, 0.3333, 0.5156], ["Si", 0.5, 0.6667, 0.5156], ["Si", 0.5, 0.1667, 0.5156], ["Si", 0.6667, 0.5, 0.5156], ["Si", 0.8333, 0.8333, 0.5156], ["Si", 0.6667, 1.0, 0.5156], ["Si", 0.8333, 0.3333, 0.5156], ["Si", 0.0, 0.6667, 0.5156], ["Si", 0.0, 0.1667, 0.5156], ["C", 0.1667, 0.6667, 0.5011], ["C", 0.3333, 0.0, 0.5011], ["C", 0.1667, 0.1667, 0.5011], ["C", 0.3333, 0.5, 0.5011], ["C", 0.5, 0.8333, 0.5011], ["C", 0.5, 0.3333, 0.5011], ["C", 0.6667, 0.6667, 0.5011], ["C", 0.8333, 0.0, 0.5011], ["C", 0.6667, 0.1667, 0.5011], ["C", 0.8333, 0.5, 0.5011], ["C", 0.0, 0.8333, 0.5011], ["C", 0.0, 0.3333, 0.5011], ["Si", 0.1667, 0.6667, 0.4576], ["Si", 0.3333, 0.0, 0.4576], ["Si", 0.1667, 0.1667, 0.4576], ["Si", 0.3333, 0.5, 0.4576], ["Si", 0.5, 0.8333, 0.4576], ["Si", 0.5, 0.3333, 0.4576], ["Si", 0.6667, 0.6667, 0.4576], ["Si", 0.8333, 0.0, 0.4576], ["Si", 0.6667, 0.1667, 0.4576], ["Si", 0.8333, 0.5, 0.4576], ["Si", 0.0, 0.8333, 0.4576], ["Si", 0.0, 0.3333, 0.4576], ["C", 1.0, 0.5, 0.4432], ["C", 0.1667, 0.8333, 0.4432], ["C", 0.0, 0.0, 0.4432], ["C", 0.1667, 0.3333, 0.4432], ["C", 0.3333, 0.6667, 0.4432], ["C", 0.3333, 0.1667, 0.4432], ["C", 0.5, 0.5, 0.4432], ["C", 0.6667, 0.8333, 0.4432], ["C", 0.5, 1.0, 0.4432], ["C", 0.6667, 0.3333, 0.4432], ["C", 0.8333, 0.6667, 0.4432], ["C", 0.8333, 0.1667, 0.4432], ["Si", 1.0, 0.5, 0.3995], ["Si", 0.1667, 0.8333, 0.3995], ["Si", 0.0, 0.0, 0.3995], ["Si", 0.1667, 0.3333, 0.3995], ["Si", 0.3333, 0.6667, 0.3995], ["Si", 0.3333, 0.1667, 0.3995], ["Si", 0.5, 0.5, 0.3995], ["Si", 0.6667, 0.8333, 0.3995], ["Si", 0.5, 1.0, 0.3995], ["Si", 0.6667, 0.3333, 0.3995], ["Si", 0.8333, 0.6667, 0.3995], ["Si", 0.8333, 0.1667, 0.3995], ["C", 0.1667, 0.6667, 0.385], ["C", 0.3333, 0.0, 0.385], ["C", 0.1667, 0.1667, 0.385], ["C", 0.3333, 0.5, 0.385], ["C", 0.5, 0.8333, 0.385], ["C", 0.5, 0.3333, 0.385], ["C", 0.6667, 0.6667, 0.385], ["C", 0.8333, 0.0, 0.385], ["C", 0.6667, 0.1667, 0.385], ["C", 0.8333, 0.5, 0.385], ["C", 0.0, 0.8333, 0.385], ["C", 0.0, 0.3333, 0.385], ["H", 0.1667, 0.6667, 0.3603], ["H", 0.3333, 0.0, 0.3603], ["H", 0.1667, 0.1667, 0.3603], ["H", 0.3333, 0.5, 0.3603], ["H", 0.5, 0.8333, 0.3603], ["H", 0.5, 0.3333, 0.3603], ["H", 0.6667, 0.6667, 0.3603], ["H", 0.8333, 0.0, 0.3603], ["H", 0.6667, 0.1667, 0.3603], ["H", 0.8333, 0.5, 0.3603], ["H", 0.0, 0.8333, 0.3603], ["H", 0.0, 0.3333, 0.3603], ["Si", 0.9952, 0.4959, 0.9984], ["Si", 0.1624, 0.8288, 0.0005], ["Si", 0.9948, 0.9963, 0.0004], ["Si", 0.1639, 0.3295, 0.9989], ["Si", 0.3317, 0.6669, 0.0014], ["Si", 0.3279, 0.1629, 0.9982], ["Si", 0.4935, 0.4949, 0.9996], ["Si", 0.6638, 0.8312, 0.9999], ["Si", 0.4959, 0.9976, 0.0002], ["Si", 0.6625, 0.33, 0.999], ["Si", 0.8297, 0.6637, 0.0], ["Si", 0.8308, 0.1647, 0.9995], ["C", 0.1629, 0.6624, 0.0141], ["C", 0.3303, 0.9983, 0.014], ["C", 0.1639, 0.1649, 0.014], ["C", 0.3291, 0.4976, 0.0137], ["C", 0.4975, 0.8325, 0.0148], ["C", 0.4955, 0.3296, 0.0138], ["C", 0.6614, 0.6631, 0.0139], ["C", 0.8294, 0.9983, 0.0143], ["C", 0.6639, 0.1641, 0.0136], ["C", 0.8301, 0.4966, 0.014], ["C", 0.9964, 0.8304, 0.0147], ["C", 0.9982, 0.3306, 0.0136], ["Si", 0.1657, 0.6657, 0.058], ["Si", 0.333, 0.0002, 0.0578], ["Si", 0.1665, 0.1667, 0.0577], ["Si", 0.3325, 0.4993, 0.0579], ["Si", 0.4996, 0.8334, 0.0583], ["Si", 0.4993, 0.3327, 0.0576], ["Si", 0.6657, 0.6658, 0.0578], ["Si", 0.8327, 0.9999, 0.058], ["Si", 0.6663, 0.1664, 0.0578], ["Si", 0.8328, 0.4993, 0.0576], ["Si", 0.9993, 0.8328, 0.0581], ["Si", 0.9998, 0.3327, 0.0576], ["C", 0.1667, 0.5, 0.0724], ["C", 0.3333, 0.8333, 0.0724], ["C", 0.1667, 1.0, 0.0724], ["C", 0.3333, 0.3333, 0.0724], ["C", 0.5, 0.6667, 0.0724], ["C", 0.5, 0.1667, 0.0724], ["C", 0.6667, 0.5, 0.0724], ["C", 0.8333, 0.8333, 0.0724], ["C", 0.6667, 1.0, 0.0724], ["C", 0.8333, 0.3333, 0.0724], ["C", 0.0, 0.6667, 0.0724], ["C", 0.0, 0.1667, 0.0724], ["Si", 0.1667, 0.5, 0.1161], ["Si", 0.3333, 0.8333, 0.1161], ["Si", 0.1667, 1.0, 0.1161], ["Si", 0.3333, 0.3333, 0.1161], ["Si", 0.5, 0.6667, 0.1161], ["Si", 0.5, 0.1667, 0.1161], ["Si", 0.6667, 0.5, 0.1161], ["Si", 0.8333, 0.8333, 0.1161], ["Si", 0.6667, 1.0, 0.1161], ["Si", 0.8333, 0.3333, 0.1161], ["Si", 0.0, 0.6667, 0.1161], ["Si", 0.0, 0.1667, 0.1161], ["C", 0.1667, 0.6667, 0.1306], ["C", 0.3333, 0.0, 0.1306], ["C", 0.1667, 0.1667, 0.1306], ["C", 0.3333, 0.5, 0.1306], ["C", 0.5, 0.8333, 0.1306], ["C", 0.5, 0.3333, 0.1306], ["C", 0.6667, 0.6667, 0.1306], ["C", 0.8333, 0.0, 0.1306], ["C", 0.6667, 0.1667, 0.1306], ["C", 0.8333, 0.5, 0.1306], ["C", 0.0, 0.8333, 0.1306], ["C", 0.0, 0.3333, 0.1306], ["Si", 0.1667, 0.6667, 0.1741], ["Si", 0.3333, 0.0, 0.1741], ["Si", 0.1667, 0.1667, 0.1741], ["Si", 0.3333, 0.5, 0.1741], ["Si", 0.5, 0.8333, 0.1741], ["Si", 0.5, 0.3333, 0.1741], ["Si", 0.6667, 0.6667, 0.1741], ["Si", 0.8333, 0.0, 0.1741], ["Si", 0.6667, 0.1667, 0.1741], ["Si", 0.8333, 0.5, 0.1741], ["Si", 0.0, 0.8333, 0.1741], ["Si", 0.0, 0.3333, 0.1741], ["C", 1.0, 0.5, 0.1885], ["C", 0.1667, 0.8333, 0.1885], ["C", 0.0, 0.0, 0.1885], ["C", 0.1667, 0.3333, 0.1885], ["C", 0.3333, 0.6667, 0.1885], ["C", 0.3333, 0.1667, 0.1885], ["C", 0.5, 0.5, 0.1885], ["C", 0.6667, 0.8333, 0.1885], ["C", 0.5, 1.0, 0.1885], ["C", 0.6667, 0.3333, 0.1885], ["C", 0.8333, 0.6667, 0.1885], ["C", 0.8333, 0.1667, 0.1885], ["Si", 1.0, 0.5, 0.2322], ["Si", 0.1667, 0.8333, 0.2322], ["Si", 0.0, 0.0, 0.2322], ["Si", 0.1667, 0.3333, 0.2322], ["Si", 0.3333, 0.6667, 0.2322], ["Si", 0.3333, 0.1667, 0.2322], ["Si", 0.5, 0.5, 0.2322], ["Si", 0.6667, 0.8333, 0.2322], ["Si", 0.5, 1.0, 0.2322], ["Si", 0.6667, 0.3333, 0.2322], ["Si", 0.8333, 0.6667, 0.2322], ["Si", 0.8333, 0.1667, 0.2322], ["C", 0.1667, 0.6667, 0.2467], ["C", 0.3333, 0.0, 0.2467], ["C", 0.1667, 0.1667, 0.2467], ["C", 0.3333, 0.5, 0.2467], ["C", 0.5, 0.8333, 0.2467], ["C", 0.5, 0.3333, 0.2467], ["C", 0.6667, 0.6667, 0.2467], ["C", 0.8333, 0.0, 0.2467], ["C", 0.6667, 0.1667, 0.2467], ["C", 0.8333, 0.5, 0.2467], ["C", 0.0, 0.8333, 0.2467], ["C", 0.0, 0.3333, 0.2467], ["H", 0.1667, 0.6667, 0.2714], ["H", 0.3333, 0.0, 0.2714], ["H", 0.1667, 0.1667, 0.2714], ["H", 0.3333, 0.5, 0.2714], ["H", 0.5, 0.8333, 0.2714], ["H", 0.5, 0.3333, 0.2714], ["H", 0.6667, 0.6667, 0.2714], ["H", 0.8333, 0.0, 0.2714], ["H", 0.6667, 0.1667, 0.2714], ["H", 0.8333, 0.5, 0.2714], ["H", 0.0, 0.8333, 0.2714], ["H", 0.0, 0.3333, 0.2714], ["O", 0.6935, 0.2009, 0.7197], ["Hf", 0.9396, 0.0625, 0.8169], ["O", 0.8359, 0.1787, 0.6703], ["Hf", 0.513, 0.7016, 0.7015], ["O", 0.0419, 0.0479, 0.7761], ["Hf", 0.3182, 0.8349, 0.698], ["O", 0.8507, 0.1514, 0.8459], ["O", 0.4737, 0.4735, 0.8496], ["N", 0.481, 0.3274, 0.9103], ["O", 0.653, 0.6387, 0.9004], ["O", 0.5077, 0.3626, 0.7194], ["O", 0.852, 0.4992, 0.7216], ["Hf", 0.4813, 0.5027, 0.757], ["O", 0.982, 0.2472, 0.7896], ["N", 0.6673, 0.6719, 0.7269], ["N", 0.6627, 0.8198, 0.8518], ["Hf", 0.8338, 0.7954, 0.875], ["Hf", 0.1375, 0.002, 0.6947], ["N", 0.0333, 0.8531, 0.8963], ["N", 0.9845, 0.0101, 0.6695], ["O", 0.3443, 0.6795, 0.9618], ["Hf", 0.8856, 0.33, 0.816], ["N", 0.9602, 0.5338, 0.7962], ["O", 0.1883, 0.8113, 0.8477], ["O", 0.7094, 0.2022, 0.7862], ["Hf", 0.592, 0.3895, 0.8696], ["O", 0.8585, 0.7102, 0.7792], ["O", 0.568, 0.4182, 0.79], ["Al", 0.1743, 0.8036, 0.8881], ["O", 0.6585, 0.1503, 0.9059], ["O", 0.3606, 0.1398, 0.79], ["N", 0.0188, 0.8556, 0.7311], ["O", 0.6778, 0.3474, 0.6706], ["Hf", 0.6717, 0.0458, 0.7516], ["Al", 0.3373, 0.7947, 0.7599], ["O", 0.8157, 0.655, 0.9626], ["N", 0.3197, 0.1566, 0.958], ["O", 0.4788, 0.4782, 0.961], ["Hf", 0.5003, 0.1773, 0.7005], ["N", 0.3314, 0.0145, 0.7241], ["Al", 0.1833, 0.5123, 0.6998], ["Hf", 0.6596, 0.5122, 0.9357], ["O", 0.8309, 0.6686, 0.6678], ["O", 0.8328, 0.9803, 0.8994], ["O", 0.5428, 0.9906, 0.8407], ["O", 0.0044, 0.4813, 0.6719], ["Hf", 0.359, 0.3102, 0.8179], ["O", 0.7048, 0.3351, 0.8347], ["Hf", 0.1348, 0.9633, 0.9374], ["Hf", 0.9604, 0.1201, 0.9312], ["Hf", 0.172, 0.6486, 0.8229], ["O", 0.025, 0.3594, 0.7212], ["N", 0.345, 0.5024, 0.7202], ["Hf", 0.4767, 0.6434, 0.8787], ["O", 0.3657, 0.6732, 0.8449], ["O", 0.5143, 0.8282, 0.9049], ["O", 0.1603, 0.8266, 0.9629], ["Al", 0.3368, 0.347, 0.6947], ["O", 0.2826, 0.3551, 0.7766], ["N", 0.3021, 0.4722, 0.9035], ["N", 0.9904, 0.9966, 0.9611], ["N", 0.1833, 0.6733, 0.7275], ["Hf", 0.1871, 0.0625, 0.8676], ["N", 0.8412, 0.0341, 0.7293], ["O", 0.9855, 0.935, 0.8425], ["O", 0.5122, 0.5118, 0.6701], ["O", 0.187, 0.8215, 0.7781], ["O", 0.836, 0.1709, 0.9606], ["Hf", 0.7702, 0.5455, 0.8073], ["O", 0.7513, 0.9464, 0.788], ["Hf", 0.0072, 0.6601, 0.7507], ["O", 0.5535, 0.6629, 0.7863], ["O", 0.7707, 0.4563, 0.9031], ["Hf", 0.1375, 0.3359, 0.875], ["Al", 0.3185, 0.3199, 0.9322], ["O", 0.0733, 0.4481, 0.8441], ["Hf", 0.8264, 0.34, 0.9312], ["N", 0.4929, 0.8533, 0.7275], ["Al", 0.8656, 0.3423, 0.7002], ["Hf", 0.204, 0.0038, 0.7617], ["Hf", 0.5264, 0.1334, 0.814], ["Hf", 0.6732, 0.0012, 0.8759], ["O", 0.3088, 0.9907, 0.9028], ["N", 0.9936, 0.4849, 0.959], ["N", 0.3377, 0.1863, 0.6718], ["Hf", 0.8367, 0.854, 0.7512], ["O", 0.1705, 0.8536, 0.6683], ["O", 0.676, 0.8602, 0.6698], ["N", 0.1512, 0.1671, 0.9047], ["O", 0.9945, 0.3213, 0.9085], ["O", 0.1948, 0.3613, 0.6709], ["O", 0.4923, 0.986, 0.9611], ["Al", 0.5063, 0.8366, 0.9453], ["Hf", 0.0898, 0.2535, 0.7507], ["O", 0.4883, 0.0161, 0.6695], ["O", 0.1944, 0.1833, 0.7227], ["Hf", 0.4817, 0.1517, 0.93], ["O", 0.776, 0.6101, 0.8495], ["N", 0.6568, 0.3231, 0.959], ["Hf", 0.176, 0.529, 0.9342], ["N", 0.1593, 0.2148, 0.8391], ["N", 0.418, 0.1946, 0.8485], ["O", 0.487, 0.947, 0.7829], ["O", 0.3139, 0.6744, 0.7899], ["Al", 0.8368, 0.0232, 0.6873], ["O", 0.1764, 0.6584, 0.9036], ["Hf", 0.7057, 0.5363, 0.6997], ["O", 0.1733, 0.3329, 0.9595], ["O", 0.6506, 0.8329, 0.9624], ["N", 0.334, 0.6744, 0.6721], ["Hf", 0.5329, 0.8026, 0.8128]]}, "structure_after_r2scan": {"lattice_angstrom": [[9.228, 5.328, 0.0], [-9.228, 5.328, 0.0], [0.0, 0.0, 43.382]], "sites_fractional": [["Si", 0.0022, 0.499, 0.6338], ["Si", 0.1669, 0.8376, 0.6303], ["Si", 0.9987, 0.0048, 0.6309], ["Si", 0.1723, 0.338, 0.6329], ["Si", 0.3348, 0.6686, 0.6329], ["Si", 0.3349, 0.1718, 0.6325], ["Si", 0.5038, 0.5044, 0.6315], ["Si", 0.6683, 0.839, 0.6311], ["Si", 0.4992, 0.0042, 0.6317], ["Si", 0.6699, 0.3383, 0.6317], ["Si", 0.8366, 0.6711, 0.6308], ["Si", 0.8359, 0.1728, 0.6316], ["C", 0.1666, 0.6679, 0.6185], ["C", 0.3342, 0.0041, 0.6169], ["C", 0.1686, 0.1709, 0.6174], ["C", 0.3368, 0.5038, 0.6174], ["C", 0.5003, 0.8369, 0.6179], ["C", 0.5032, 0.3375, 0.6175], ["C", 0.6687, 0.6716, 0.6173], ["C", 0.8323, 0.0049, 0.6166], ["C", 0.6679, 0.1705, 0.6179], ["C", 0.8374, 0.5026, 0.6179], ["C", 0.0011, 0.8374, 0.6166], ["C", 0.004, 0.3361, 0.6179], ["Si", 0.1661, 0.6662, 0.5743], ["Si", 0.3334, 0.0009, 0.5736], ["Si", 0.1672, 0.1677, 0.574], ["Si", 0.3339, 0.5005, 0.5739], ["Si", 0.4997, 0.8337, 0.574], ["Si", 0.5003, 0.3338, 0.5739], ["Si", 0.6666, 0.6674, 0.5736], ["Si", 0.833, 0.001, 0.5734], ["Si", 0.6667, 0.1672, 0.5739], ["Si", 0.8344, 0.5001, 0.574], ["Si", 0.0002, 0.834, 0.5734], ["Si", 0.0009, 0.3336, 0.5741], ["C", 0.1667, 0.5, 0.5593], ["C", 0.3333, 0.8333, 0.5593], ["C", 0.1667, 1.0, 0.5593], ["C", 0.3333, 0.3333, 0.5593], ["C", 0.5, 0.6667, 0.5593], ["C", 0.5, 0.1667, 0.5593], ["C", 0.6667, 0.5, 0.5593], ["C", 0.8333, 0.8333, 0.5593], ["C", 0.6667, 1.0, 0.5593], ["C", 0.8333, 0.3333, 0.5593], ["C", 0.0, 0.6667, 0.5593], ["C", 0.0, 0.1667, 0.5593], ["Si", 0.1667, 0.5, 0.5156], ["Si", 0.3333, 0.8333, 0.5156], ["Si", 0.1667, 1.0, 0.5156], ["Si", 0.3333, 0.3333, 0.5156], ["Si", 0.5, 0.6667, 0.5156], ["Si", 0.5, 0.1667, 0.5156], ["Si", 0.6667, 0.5, 0.5156], ["Si", 0.8333, 0.8333, 0.5156], ["Si", 0.6667, 1.0, 0.5156], ["Si", 0.8333, 0.3333, 0.5156], ["Si", 0.0, 0.6667, 0.5156], ["Si", 0.0, 0.1667, 0.5156], ["C", 0.1667, 0.6667, 0.5011], ["C", 0.3333, 0.0, 0.5011], ["C", 0.1667, 0.1667, 0.5011], ["C", 0.3333, 0.5, 0.5011], ["C", 0.5, 0.8333, 0.5011], ["C", 0.5, 0.3333, 0.5011], ["C", 0.6667, 0.6667, 0.5011], ["C", 0.8333, 0.0, 0.5011], ["C", 0.6667, 0.1667, 0.5011], ["C", 0.8333, 0.5, 0.5011], ["C", 0.0, 0.8333, 0.5011], ["C", 0.0, 0.3333, 0.5011], ["Si", 0.1667, 0.6667, 0.4576], ["Si", 0.3333, 0.0, 0.4576], ["Si", 0.1667, 0.1667, 0.4576], ["Si", 0.3333, 0.5, 0.4576], ["Si", 0.5, 0.8333, 0.4576], ["Si", 0.5, 0.3333, 0.4576], ["Si", 0.6667, 0.6667, 0.4576], ["Si", 0.8333, 0.0, 0.4576], ["Si", 0.6667, 0.1667, 0.4576], ["Si", 0.8333, 0.5, 0.4576], ["Si", 0.0, 0.8333, 0.4576], ["Si", 0.0, 0.3333, 0.4576], ["C", 1.0, 0.5, 0.4432], ["C", 0.1667, 0.8333, 0.4432], ["C", 0.0, 0.0, 0.4432], ["C", 0.1667, 0.3333, 0.4432], ["C", 0.3333, 0.6667, 0.4432], ["C", 0.3333, 0.1667, 0.4432], ["C", 0.5, 0.5, 0.4432], ["C", 0.6667, 0.8333, 0.4432], ["C", 0.5, 1.0, 0.4432], ["C", 0.6667, 0.3333, 0.4432], ["C", 0.8333, 0.6667, 0.4432], ["C", 0.8333, 0.1667, 0.4432], ["Si", 1.0, 0.5, 0.3995], ["Si", 0.1667, 0.8333, 0.3995], ["Si", 0.0, 0.0, 0.3995], ["Si", 0.1667, 0.3333, 0.3995], ["Si", 0.3333, 0.6667, 0.3995], ["Si", 0.3333, 0.1667, 0.3995], ["Si", 0.5, 0.5, 0.3995], ["Si", 0.6667, 0.8333, 0.3995], ["Si", 0.5, 1.0, 0.3995], ["Si", 0.6667, 0.3333, 0.3995], ["Si", 0.8333, 0.6667, 0.3995], ["Si", 0.8333, 0.1667, 0.3995], ["C", 0.1667, 0.6667, 0.385], ["C", 0.3333, 0.0, 0.385], ["C", 0.1667, 0.1667, 0.385], ["C", 0.3333, 0.5, 0.385], ["C", 0.5, 0.8333, 0.385], ["C", 0.5, 0.3333, 0.385], ["C", 0.6667, 0.6667, 0.385], ["C", 0.8333, 0.0, 0.385], ["C", 0.6667, 0.1667, 0.385], ["C", 0.8333, 0.5, 0.385], ["C", 0.0, 0.8333, 0.385], ["C", 0.0, 0.3333, 0.385], ["H", 0.1667, 0.6667, 0.3603], ["H", 0.3333, 0.0, 0.3603], ["H", 0.1667, 0.1667, 0.3603], ["H", 0.3333, 0.5, 0.3603], ["H", 0.5, 0.8333, 0.3603], ["H", 0.5, 0.3333, 0.3603], ["H", 0.6667, 0.6667, 0.3603], ["H", 0.8333, 0.0, 0.3603], ["H", 0.6667, 0.1667, 0.3603], ["H", 0.8333, 0.5, 0.3603], ["H", 0.0, 0.8333, 0.3603], ["H", 0.0, 0.3333, 0.3603], ["Si", 0.9971, 0.4946, 0.9985], ["Si", 0.1638, 0.8275, 0.001], ["Si", 0.9969, 0.9952, 0.0005], ["Si", 0.1655, 0.3278, 0.999], ["Si", 0.3331, 0.6654, 0.0014], ["Si", 0.3296, 0.1612, 0.9982], ["Si", 0.4954, 0.4937, 0.9997], ["Si", 0.6651, 0.8299, 0.0001], ["Si", 0.497, 0.9956, 0.0004], ["Si", 0.6642, 0.3285, 0.9991], ["Si", 0.8311, 0.6625, 0.0004], ["Si", 0.8325, 0.163, 0.9997], ["C", 0.1647, 0.6615, 0.0143], ["C", 0.3317, 0.9968, 0.0142], ["C", 0.1656, 0.1636, 0.0141], ["C", 0.3306, 0.4966, 0.0137], ["C", 0.4986, 0.831, 0.015], ["C", 0.4971, 0.3285, 0.0138], ["C", 0.663, 0.6622, 0.0141], ["C", 0.8309, 0.9967, 0.0145], ["C", 0.6651, 0.1624, 0.0137], ["C", 0.8317, 0.4956, 0.0141], ["C", 0.9976, 0.829, 0.0149], ["C", 0.9996, 0.3291, 0.0138], ["Si", 0.1659, 0.6654, 0.058], ["Si", 0.3332, 1.0, 0.0578], ["Si", 0.1667, 0.1664, 0.0577], ["Si", 0.3326, 0.499, 0.0579], ["Si", 0.4997, 0.8331, 0.0583], ["Si", 0.4995, 0.3323, 0.0575], ["Si", 0.6658, 0.6656, 0.0578], ["Si", 0.8329, 0.9996, 0.0579], ["Si", 0.6664, 0.166, 0.0577], ["Si", 0.833, 0.499, 0.0576], ["Si", 0.9994, 0.8325, 0.0581], ["Si", 0.0001, 0.3324, 0.0575], ["C", 0.1667, 0.5, 0.0724], ["C", 0.3333, 0.8333, 0.0724], ["C", 0.1667, 1.0, 0.0724], ["C", 0.3333, 0.3333, 0.0724], ["C", 0.5, 0.6667, 0.0724], ["C", 0.5, 0.1667, 0.0724], ["C", 0.6667, 0.5, 0.0724], ["C", 0.8333, 0.8333, 0.0724], ["C", 0.6667, 1.0, 0.0724], ["C", 0.8333, 0.3333, 0.0724], ["C", 0.0, 0.6667, 0.0724], ["C", 0.0, 0.1667, 0.0724], ["Si", 0.1667, 0.5, 0.1161], ["Si", 0.3333, 0.8333, 0.1161], ["Si", 0.1667, 1.0, 0.1161], ["Si", 0.3333, 0.3333, 0.1161], ["Si", 0.5, 0.6667, 0.1161], ["Si", 0.5, 0.1667, 0.1161], ["Si", 0.6667, 0.5, 0.1161], ["Si", 0.8333, 0.8333, 0.1161], ["Si", 0.6667, 1.0, 0.1161], ["Si", 0.8333, 0.3333, 0.1161], ["Si", 0.0, 0.6667, 0.1161], ["Si", 0.0, 0.1667, 0.1161], ["C", 0.1667, 0.6667, 0.1306], ["C", 0.3333, 0.0, 0.1306], ["C", 0.1667, 0.1667, 0.1306], ["C", 0.3333, 0.5, 0.1306], ["C", 0.5, 0.8333, 0.1306], ["C", 0.5, 0.3333, 0.1306], ["C", 0.6667, 0.6667, 0.1306], ["C", 0.8333, 0.0, 0.1306], ["C", 0.6667, 0.1667, 0.1306], ["C", 0.8333, 0.5, 0.1306], ["C", 0.0, 0.8333, 0.1306], ["C", 0.0, 0.3333, 0.1306], ["Si", 0.1667, 0.6667, 0.1741], ["Si", 0.3333, 0.0, 0.1741], ["Si", 0.1667, 0.1667, 0.1741], ["Si", 0.3333, 0.5, 0.1741], ["Si", 0.5, 0.8333, 0.1741], ["Si", 0.5, 0.3333, 0.1741], ["Si", 0.6667, 0.6667, 0.1741], ["Si", 0.8333, 0.0, 0.1741], ["Si", 0.6667, 0.1667, 0.1741], ["Si", 0.8333, 0.5, 0.1741], ["Si", 0.0, 0.8333, 0.1741], ["Si", 0.0, 0.3333, 0.1741], ["C", 1.0, 0.5, 0.1885], ["C", 0.1667, 0.8333, 0.1885], ["C", 0.0, 0.0, 0.1885], ["C", 0.1667, 0.3333, 0.1885], ["C", 0.3333, 0.6667, 0.1885], ["C", 0.3333, 0.1667, 0.1885], ["C", 0.5, 0.5, 0.1885], ["C", 0.6667, 0.8333, 0.1885], ["C", 0.5, 1.0, 0.1885], ["C", 0.6667, 0.3333, 0.1885], ["C", 0.8333, 0.6667, 0.1885], ["C", 0.8333, 0.1667, 0.1885], ["Si", 1.0, 0.5, 0.2322], ["Si", 0.1667, 0.8333, 0.2322], ["Si", 0.0, 0.0, 0.2322], ["Si", 0.1667, 0.3333, 0.2322], ["Si", 0.3333, 0.6667, 0.2322], ["Si", 0.3333, 0.1667, 0.2322], ["Si", 0.5, 0.5, 0.2322], ["Si", 0.6667, 0.8333, 0.2322], ["Si", 0.5, 1.0, 0.2322], ["Si", 0.6667, 0.3333, 0.2322], ["Si", 0.8333, 0.6667, 0.2322], ["Si", 0.8333, 0.1667, 0.2322], ["C", 0.1667, 0.6667, 0.2467], ["C", 0.3333, 0.0, 0.2467], ["C", 0.1667, 0.1667, 0.2467], ["C", 0.3333, 0.5, 0.2467], ["C", 0.5, 0.8333, 0.2467], ["C", 0.5, 0.3333, 0.2467], ["C", 0.6667, 0.6667, 0.2467], ["C", 0.8333, 0.0, 0.2467], ["C", 0.6667, 0.1667, 0.2467], ["C", 0.8333, 0.5, 0.2467], ["C", 0.0, 0.8333, 0.2467], ["C", 0.0, 0.3333, 0.2467], ["H", 0.1667, 0.6667, 0.2714], ["H", 0.3333, 0.0, 0.2714], ["H", 0.1667, 0.1667, 0.2714], ["H", 0.3333, 0.5, 0.2714], ["H", 0.5, 0.8333, 0.2714], ["H", 0.5, 0.3333, 0.2714], ["H", 0.6667, 0.6667, 0.2714], ["H", 0.8333, 0.0, 0.2714], ["H", 0.6667, 0.1667, 0.2714], ["H", 0.8333, 0.5, 0.2714], ["H", 0.0, 0.8333, 0.2714], ["H", 0.0, 0.3333, 0.2714], ["O", 0.6952, 0.1956, 0.72], ["Hf", 0.9481, 0.0608, 0.8163], ["O", 0.836, 0.1736, 0.6704], ["Hf", 0.5149, 0.6965, 0.702], ["O", 0.0503, 0.0489, 0.7759], ["Hf", 0.3143, 0.8261, 0.6984], ["O", 0.8627, 0.1499, 0.8467], ["O", 0.4788, 0.4703, 0.8498], ["N", 0.4853, 0.3248, 0.9104], ["O", 0.6561, 0.6331, 0.9003], ["O", 0.5102, 0.3566, 0.7195], ["O", 0.8536, 0.4926, 0.7218], ["Hf", 0.4893, 0.497, 0.7573], ["O", 0.9902, 0.2471, 0.7892], ["N", 0.6674, 0.6628, 0.7271], ["N", 0.6649, 0.8143, 0.8523], ["Hf", 0.8376, 0.7909, 0.875], ["Hf", 0.1341, 0.9967, 0.6951], ["N", 0.0378, 0.849, 0.8962], ["N", 0.9846, 0.0053, 0.6697], ["O", 0.3458, 0.6769, 0.962], ["Hf", 0.8908, 0.3252, 0.8162], ["N", 0.964, 0.5296, 0.7963], ["O", 0.1952, 0.8115, 0.8476], ["O", 0.7145, 0.1945, 0.7866], ["Hf", 0.599, 0.3888, 0.87], ["O", 0.8625, 0.7059, 0.7798], ["O", 0.5738, 0.4109, 0.7897], ["Al", 0.1798, 0.8005, 0.8879], ["O", 0.6626, 0.1452, 0.9067], ["O", 0.3608, 0.1298, 0.7914], ["N", 0.0211, 0.8501, 0.7317], ["O", 0.6769, 0.3425, 0.6705], ["Hf", 0.6732, 0.039, 0.7515], ["Al", 0.3397, 0.7863, 0.7601], ["O", 0.8177, 0.6535, 0.963], ["N", 0.3234, 0.1536, 0.9581], ["O", 0.484, 0.4784, 0.9613], ["Hf", 0.5007, 0.1704, 0.7006], ["N", 0.335, 0.0076, 0.7246], ["Al", 0.1841, 0.5039, 0.6994], ["Hf", 0.6629, 0.5107, 0.9361], ["O", 0.8321, 0.6654, 0.6681], ["O", 0.8369, 0.9749, 0.9], ["O", 0.5519, 0.989, 0.841], ["O", 0.0035, 0.4762, 0.672], ["Hf", 0.3651, 0.3051, 0.8187], ["O", 0.712, 0.3318, 0.8348], ["Hf", 0.1366, 0.9591, 0.9372], ["Hf", 0.9624, 0.1171, 0.9315], ["Hf", 0.1772, 0.6471, 0.8226], ["O", 0.027, 0.3532, 0.7211], ["N", 0.3432, 0.4919, 0.721], ["Hf", 0.48, 0.6399, 0.8786], ["O", 0.3696, 0.6722, 0.8453], ["O", 0.5173, 0.8241, 0.9053], ["O", 0.1611, 0.8248, 0.9635], ["Al", 0.3392, 0.3418, 0.6945], ["O", 0.2918, 0.3533, 0.7776], ["N", 0.3043, 0.4668, 0.9036], ["N", 0.9952, 0.9957, 0.9613], ["N", 0.1848, 0.6652, 0.7282], ["Hf", 0.1897, 0.0553, 0.8675], ["N", 0.8327, 0.0173, 0.7286], ["O", 0.9875, 0.9305, 0.8424], ["O", 0.5115, 0.5057, 0.6703], ["O", 0.1899, 0.8134, 0.7785], ["O", 0.8386, 0.1675, 0.961], ["Hf", 0.7749, 0.5404, 0.8076], ["O", 0.7563, 0.9415, 0.7883], ["Hf", 0.0085, 0.653, 0.751], ["O", 0.5614, 0.6576, 0.7868], ["O", 0.7755, 0.4545, 0.9037], ["Hf", 0.1386, 0.3309, 0.8746], ["Al", 0.3201, 0.3146, 0.9315], ["O", 0.0796, 0.4463, 0.8439], ["Hf", 0.8306, 0.3379, 0.9314], ["N", 0.4915, 0.8441, 0.7281], ["Al", 0.868, 0.3363, 0.7005], ["Hf", 0.2081, 0.9971, 0.7624], ["Hf", 0.532, 0.1284, 0.8143], ["Hf", 0.6788, 0.9965, 0.8763], ["O", 0.3121, 0.9865, 0.9031], ["N", 0.9974, 0.4819, 0.9592], ["N", 0.3376, 0.1808, 0.6722], ["Hf", 0.836, 0.8464, 0.7516], ["O", 0.1703, 0.8501, 0.6687], ["O", 0.674, 0.8531, 0.6698], ["N", 0.1541, 0.1612, 0.905], ["O", 0.9987, 0.3188, 0.9089], ["O", 0.1949, 0.3566, 0.6709], ["O", 0.4933, 0.983, 0.9614], ["Al", 0.5074, 0.834, 0.9454], ["Hf", 0.108, 0.2618, 0.7515], ["O", 0.488, 0.0101, 0.6698], ["O", 0.1965, 0.1771, 0.723], ["Hf", 0.4848, 0.1485, 0.9297], ["O", 0.7824, 0.6068, 0.8496], ["N", 0.6611, 0.3211, 0.9591], ["Hf", 0.1795, 0.5253, 0.9341], ["N", 0.1652, 0.2093, 0.8395], ["N", 0.427, 0.1927, 0.8491], ["O", 0.4888, 0.9396, 0.7833], ["O", 0.3179, 0.666, 0.7899], ["Al", 0.8343, 0.0155, 0.6869], ["O", 0.1801, 0.6551, 0.9037], ["Hf", 0.7082, 0.5293, 0.6993], ["O", 0.1759, 0.3302, 0.9598], ["O", 0.6515, 0.8314, 0.9628], ["N", 0.3349, 0.6684, 0.6726], ["Hf", 0.5374, 0.7976, 0.8129]]}, "definitions": "The barrier for holes is the channel's valence edge less the insulator's, and that for electrons is the insulator's conduction edge less the channel's. By our own rule, the glass's valence edge passes over one filled level for every 20 anions, which in oxides usually puts it 0.2 to 0.7 eV under the highest, and with nitrogen can put it further. Its conduction edge passes over up to as many empty levels that are spread over fewer than ten atoms.", "run_times": ["r²SCAN and HSE06 on the channel's crystal (8 atoms): 8 s on 16 vCPUs (Intel Xeon).", "melt, quench and vibrations of the glass with PET-MAD, 6 runs (106 atoms): 945 to 2,847 s each on 4 vCPUs (AMD EPYC, Intel Xeon).", "r²SCAN relaxation of the glass in the DFT code, 6 runs (106 atoms): 215 to 670 s each on 16 vCPUs (AMD EPYC, Intel Xeon).", "levels of the glass in the DFT code, once with HSE06 and twice with dielectric-dependent PBE0, 6 runs (106 atoms): 436 to 1,176 s each on 16 vCPUs (AMD EPYC, Intel Xeon).", "melt and quench of the insulator on the channel with PET-MAD, 10 runs (279 atoms): 593 to 1,929 s each on 16 vCPUs (AMD EPYC, Intel Xeon).", "r²SCAN relaxation of the stack in the DFT code, 10 runs (375 atoms): 245 to 558 s each on 16 vCPUs (AMD EPYC, Intel Xeon)."]}